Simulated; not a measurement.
{"formula": "BaSc2Te4", "space_group": "Pnma", "property": "point defect", "of": {"defect": "Mg on Sc's site", "site": ["Sc", "4c", 0.0561, 0.25, 0.3904]}, "method": {"name": "r²SCAN+rVV10 supercell at one k-point, searched from several starting structures in PBEsol, corrected for its size, and set against HSE06's band edges", "program": "VASP 6.6.1, with our DFT code for the band edges and the permittivity, and pydefect 0.10.1 for the correction", "known_error": "Twenty-four acceptors' levels were 0.26 eV from measured ones on average, and mostly too deep; formation energies were 0.5 eV off for Schottky and Frenkel pairs, nearly all in halides, and a like calculation of neutral oxygen vacancies was 0.8 eV off."}, "notes": ["Only the nearest neighbours are listed, so longer bonds may be left out.", "The remaining notes are on the crystal's structure and ground state.", "Without spin–orbit coupling, a narrow gap in r²SCAN+rVV10 of a compound of Sb, Te, Hg or Tl can be too wide as well as too narrow.", "With spin–orbit coupling a gap in r²SCAN+rVV10 is usually too narrow, so it needn't be nearer the real one than the gap without."], "caution": "Some of these results are doubtful; see the notes after them.", "structure": {"cell": {"a": 13.349, "b": 4.284, "c": 15.595}, "sites": [["Ba", "4c", 0.2374, 0.25, 0.1718], ["Sc", "4c", 0.0561, 0.25, 0.3904], ["Sc", "4c", 0.0804, 0.25, 0.9035], ["Te", "4c", 0.0882, 0.25, 0.5738], ["Te", "4c", 0.297, 0.25, 0.8502], ["Te", "4c", 0.3781, 0.25, 0.5264], ["Te", "4c", 0.4716, 0.25, 0.2845]], "relaxed_in": "r²SCAN+rVV10", "starting_structure": "a calculated one from the Materials Project"}, "values": {"host_band_gap_eV": 1.04, "stable_charges": [0, -1], "transition_levels": [{"charges": "0/-1", "above_valence_band_eV": 0.02, "below_conduction_band_eV": 1.02, "kind": "shallow acceptor"}], "formation_energy_with_fermi_level_at_valence_band_top_eV": {"0": 0.53, "-1": 0.55}, "formation_energy_with_fermi_level_in_mid_gap_eV": 0.03, "growth_for_these_energies": {"favours_the_defect": "most", "chemical_potentials_from_elements_at_0_K_eV": {"Mg": -1.97, "Sc": -3.58}, "in_equilibrium_with": ["solid MgTe from the Materials Project", "solid MgTe₂ from the Materials Project", "solid Ba₂MgTe₃ from Alexandria"]}}, "ground_state": {"method": "r²SCAN+rVV10", "program": "our DFT code", "energy_above_hull_meV_per_atom": 0, "magnetic_order": "none"}, "notes_on_the_results": {"notes": ["Charges from +1 to −1 were calculated, in a supercell of 84 atoms whose images lie 12.9 Å apart. There, at one mean-value k-point, away from Γ, VASP relaxed nine defect structures with PBEsol, and then, with r²SCAN+rVV10, the best at each charge that the defect held. A relaxation stops, often at its first step in the second functional, once it is predicted to gain under 4 meV more in the first or 8 meV in the second, and that gain is counted. One that runs out of steps may have up to 50 meV left. The size correction (after Kumagai and Oba) uses a static permittivity of 16 to 20 by axis. Of two sites it is on the one that is lowest at a charge of −1, by 0.09 eV in PBEsol. Its other charges were started only there, and on another site its levels may differ.", "Aligned by the mean electrostatic potential, HSE06's valence-band top lies 0.18 eV below r²SCAN+rVV10's, and its conduction-band bottom 0.20 eV above r²SCAN+rVV10's, whose gap is 0.65 eV with the supercell's settings. These values leave out spin–orbit coupling, which narrows the ground state's gap by 0.22 eV. Unless it is said below, a deep level stays put while those edges move, so its depth changes by that edge's shift.", "The level (0/−1) is shallow: no deeper state of its hole was found by a search that began in PBEsol, and a hydrogen-like model with a calculated band mass of 0.45 free-electron masses binds it by roughly 0.019 eV.", "At a charge of −1, it has 6 Te at 2.87 to 2.99 Å, where Sc had 6 Te at 2.89 to 2.97 Å.", "With the Fermi level less than 0.49 eV below the conduction-band bottom its energy is below zero, so it would form until it had pushed the Fermi level back.", "The remaining notes are on the crystal's structure and ground state.", "The ground state's band edges weren't searched for again with spin–orbit coupling, so its gap with that may be too wide."]}, "run_times": {"this_property": ["Our DFT code, r²SCAN single point, 2 runs (28 atoms): 23 s (12 k-points) and 91 s (60 k-points) on 4 vCPUs (Intel Xeon).", "Our DFT code, r²SCAN single point with band energies (28 atoms, 24 k-points, bands at 63 k-points): 4 s on one H100 GPU.", "Our DFT code, r²SCAN single point with band energies (28 atoms, 24 k-points, bands at 4 k-points): 67 s on 4 vCPUs (Intel Xeon Platinum 8375C).", "Our DFT code, HSE06 single point with band energies (28 atoms, 10 k-points, bands at 1 k-point): 4.8 min on 32 vCPUs (AMD EPYC).", "Our DFT code, r²SCAN single point with band energies (28 atoms, 24 k-points, bands at 4 k-points): 16 s on 16 vCPUs (AMD EPYC).", "Our DFT code, r²SCAN DFPT Γ-point phonons, permittivity and Born charges with their ground state (28 atoms, 60 k-points, further k-points of its own for the field's response): 9.6 min on 16 vCPUs (AMD EPYC).", "pydefect, finite-size charge corrections, 9 runs: 2 to 4 s each on 4 vCPUs (Intel Xeon), summing to 25 s.", "Its runs, timed or not, include those on the perfect crystal, and any on an element, but not those behind its hull of competing phases."]}}